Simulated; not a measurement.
{"formula": "AlNbO4", "space_group": "C2/m", "property": "Bader charges", "method": {"name": "r²SCAN, with Bader's analysis of the density", "program": "our DFT code", "known_error": "In our tests on over 100 crystals, our DFT code's and VASP's mean charges of an element differed by 0.01 e in the median, and by about 0.3 e at most, in perchlorates, where our DFT code's match a calculation with all the electrons."}, "notes": ["Sites are numbered by element in the order of the structure's list, and are given only where an element's atoms differ by 0.05 e or more.", "A Bader charge is not an oxidation state: in a salt it's usually smaller, and in an alloy it also counts how the atoms share the space.", "Our own script averages the atoms' charges, and gives any maximum of the density on a bond between two like atoms of a non-metal or metalloid to those atoms.", "The remaining notes are on the crystal's structure and ground state.", "In a wide-gap oxide of Ti, V, Nb, Ta, Mo or W, the gap in r²SCAN is typically 0 to 15% below the measured edge of absorption, by our tests."], "caution": "The crystal's structure or ground state is in some doubt; see the notes after the results.", "values": {"mean_charges_e": {"Al": 2.6, "Nb": 2.86, "O": -1.37}, "charges_of_unlike_sites_e": {"O1": -1.36, "O2": -1.58, "O3": -1.32, "O4": -1.23, "O5": -1.22, "O6": -1.32, "O7": -1.42, "O8": -1.5, "O9": -1.33, "O10": -1.59, "O11": -1.32, "O12": -1.23, "O13": -1.23, "O14": -1.41, "O15": -1.46, "O16": -1.33, "O17": -1.33, "O18": -1.59, "O19": -1.32, "O20": -1.23, "O21": -1.32, "O22": -1.23, "O23": -1.59, "O24": -1.33}, "mean_basin_volumes_Å3": {"Al": 3.2, "Nb": 9.5, "O": 14.3}}, "structure": {"cell": {"a": 12.108, "b": 3.766, "c": 37.151, "beta": 90.74}, "sites": [["Al", "4i", 0.0141, 0, 0.2206], ["Al", "4i", 0.1445, 0, 0.0524], ["Al", "4i", 0.1831, 0, 0.3875], ["Al", "4i", 0.3073, 0, 0.115], ["Al", "4i", 0.3528, 0, 0.5538], ["Al", "4i", 0.4778, 0, 0.2798], ["Nb", "4i", 0.0104, 0, 0.1228], ["Nb", "4i", 0.1543, 0, 0.9548], ["Nb", "4i", 0.1808, 0, 0.29], ["Nb", "4i", 0.3101, 0, 0.2116], ["Nb", "4i", 0.3506, 0, 0.4563], ["Nb", "4i", 0.4797, 0, 0.3774], ["O", "4i", 0.0032, 0, 0.9389], ["O", "4i", 0.0066, 0, 0.2741], ["O", "4i", 0.023, 0, 0.383], ["O", "4i", 0.0264, 0, 0.1711], ["O", "4i", 0.1408, 0, 0.0026], ["O", "4i", 0.1456, 0, 0.7836], ["O", "4i", 0.1575, 0, 0.1048], ["O", "4i", 0.1621, 0, 0.8902], ["O", "4i", 0.165, 0, 0.228], ["O", "4i", 0.176, 0, 0.4404], ["O", "4i", 0.1927, 0, 0.5493], ["O", "4i", 0.194, 0, 0.3381], ["O", "4i", 0.2934, 0, 0.1636], ["O", "4i", 0.3152, 0, 0.0598], ["O", "4i", 0.3196, 0, 0.9488], ["O", "4i", 0.3263, 0, 0.2734], ["O", "4i", 0.3346, 0, 0.394], ["O", "4i", 0.3457, 0, 0.6067], ["O", "4i", 0.3622, 0, 0.7155], ["O", "4i", 0.3637, 0, 0.5044], ["O", "4i", 0.4668, 0, 0.118], ["O", "4i", 0.4667, 0, 0.3292], ["O", "4i", 0.4852, 0, 0.2268], ["O", "4i", 0.4958, 0, 0.4397]], "relaxed_in": "r²SCAN", "starting_structure": "a calculated one from the Materials Project"}, "ground_state": {"method": "r²SCAN", "program": "our DFT code", "energy_above_hull_meV_per_atom": 14, "magnetic_order": "none"}, "notes_on_the_results": {"notes": ["The remaining notes are on the crystal's structure and ground state.", "The crystal's relaxation began in space group P-1 with 72 atoms in the primitive cell, and ended within 0.03 Å of the higher symmetry of space group C2/m.", "The crystal lies 14 meV per atom above another structure of this formula, one from the Materials Project in space group C2/m too but with its atoms arranged differently."]}, "run_times": {"this_property": ["Our DFT code, r²SCAN single point with Bader charges (72 atoms, 60 k-points): 96 s on 16 vCPUs (Intel Xeon)."]}}